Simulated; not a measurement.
{"formula": "C19H13BrO", "space_group": "P-1", "property": "relaxed structure and formation energy", "method": {"name": "r²SCAN+rVV10", "program": "dft", "known_error": "On molecular and organic crystals with hydrogen in our tests, none with a Hubbard U, it put 14 formation energies 0.1 eV per atom below their measured enthalpies, and made volumes 5% too small, on average. Its competing phases and elements may have used any of our builds. Put on one zero, their energies agreed within 0.13 meV per atom in nine of ten, but about one magnetic run in fifty ended in another state."}, "notes": ["The hull is built from a list of measured and predicted phases of these elements, in the same method. Most of those were relaxed by a learned potential and then loosely by DFT, which in a few left the potential's cell as it was.", "The formation energy leaves out zero-point energy, which matters with so much hydrogen.", "The cohesive energy is relative to free atoms, and not to free molecules.", "An organic compound can lie far above the hull and still keep, since its bonds change only over high barriers.", "The groups are judged by their atoms' distances, and leave out bonds to metals.", "A label such as C1 counts that element's sites, in the structure's order.", "The formation energy is relative to graphite, H₂ molecules, O₂ molecules and solid Br₂.", "Our list of phases has no other structure of this formula, so none was compared.", "In a crystal of molecules, the gap in r²SCAN+rVV10 was typically 35 to 45% narrower than by G₀W₀ in our tests."], "values": {"formation_energy_eV_per_atom": -0.02, "energy_above_hull_meV_per_atom": 197, "cohesive_energy_eV_per_atom": 5.35, "band_gap_eV": 2.34, "gap_is_direct": false, "least_direct_gap_eV": 2.38, "density_g_per_cm3": 1.63, "volume_Å3_per_atom": 10.09, "magnetic_order": "none", "covalent_groups_of_non_metals_per_formula_unit": {"C19H13BrO": 1}, "dimensions_of_bonding": 0, "is_polar": false, "nearest_neighbours_Å": {"C–H": 1.08, "C–O": 1.23, "C–C": 1.34, "C–Br": 1.9}, "neighbours": {"C1": "1 O at 1.23 Å and 2 C at 1.47 and 1.49 Å", "C2, C4, C8 and C16": "3 C at 1.38 to 1.49 Å", "C3, C5, C6, C7, C9, C10, C11, C12, C13, C14, C15, C17 and C19": "1 H at 1.08 to 1.09 Å and 2 C at 1.34 to 1.47 Å (C–C–C 118 to 127°)", "C18": "2 C at 1.38 and 1.39 Å (122° apart) and 1 Br at 1.90 Å", "H1, H2, H3, H4, H5, H6, H7, H8, H9, H10, H11, H12 and H13": "1 C at 1.08 to 1.09 Å", "O": "1 C at 1.23 Å", "Br": "1 C at 1.90 Å"}, "lowest_mixture_of_other_formulas": [{"formula": "C", "share_of_atoms": 0.485}, {"formula": "CH4", "space_group": "I-43m", "share_of_atoms": 0.368, "formation_energy_eV_per_atom": -0.258, "structure_is_from": "the Materials Project"}, {"formula": "(H3O)Br", "space_group": "R3m", "share_of_atoms": 0.147, "formation_energy_eV_per_atom": -0.827, "structure_is_from": "the Materials Project"}], "energy_above_that_mixture_meV_per_atom": 197}, "structure": {"cell": {"a": 5.783, "b": 7.151, "c": 16.662, "alpha": 87.58, "beta": 85.24, "gamma": 89.51}, "sites": [["C", "2i", 0.024, 0.2259, 0.4923], ["C", "2i", 0.0431, 0.6836, 0.2853], ["C", "2i", 0.0595, 0.4162, 0.8688], ["C", "2i", 0.0801, 0.2853, 0.5728], ["C", "2i", 0.0865, 0.7364, 0.3631], ["C", "2i", 0.154, 0.6696, 0.1421], ["C", "2i", 0.1744, 0.2022, 0.3521], ["C", "2i", 0.1745, 0.4005, 0.7262], ["C", "2i", 0.2048, 0.717, 0.2177], ["C", "2i", 0.2175, 0.2017, 0.4301], ["C", "2i", 0.2201, 0.4506, 0.8045], ["C", "2i", 0.2716, 0.2053, 0.2062], ["C", "2i", 0.2968, 0.3656, 0.5851], ["C", "2i", 0.292, 0.9462, 0.7752], ["C", "2i", 0.34, 0.4256, 0.6594], ["C", "2i", 0.3407, 0.1677, 0.284], ["C", "2i", 0.3604, 0.9098, 0.8527], ["C", "2i", 0.4208, 0.1662, 0.1397], ["C", "2i", 0.4373, 0.908, 0.7075], ["H", "2i", -0.0031, 0.2312, 0.338], ["H", "2i", 0.0952, 0.4581, 0.9282], ["H", "2i", 0.1022, 0.2658, 0.1986], ["H", "2i", 0.1225, 0.0072, 0.7685], ["H", "2i", 0.2517, 0.7979, 0.3732], ["H", "2i", 0.2786, 0.6964, 0.0907], ["H", "2i", 0.2455, 0.94, 0.9053], ["H", "2i", 0.3689, 0.7822, 0.2266], ["H", "2i", 0.3845, 0.5156, 0.8129], ["H", "2i", 0.3917, 0.1822, 0.4488], ["H", "2i", 0.3796, 0.9385, 0.648], ["H", "2i", 0.4299, 0.3806, 0.5356], ["H", "2i", 0.5045, 0.4902, 0.6681], ["O", "2i", 0.178, 0.8041, 0.5214], ["Br", "2i", 0.3199, 0.2191, 0.0353]], "relaxed_in": "r²SCAN+rVV10", "before_relaxation": {"source": "a measured one from the Crystallography Open Database", "space_group": "P-1", "cell": {"a": 5.821, "b": 7.355, "c": 16.702, "alpha": 88.2, "beta": 84.95, "gamma": 89.45}, "sites": [["C", "2i", 0.0194, 0.2282, 0.4941], ["C", "2i", 0.0403, 0.6838, 0.2831], ["C", "2i", 0.0637, 0.418, 0.8699], ["C", "2i", 0.0766, 0.2872, 0.5745], ["C", "2i", 0.0855, 0.7365, 0.3607], ["C", "2i", 0.1478, 0.6686, 0.1397], ["C", "2i", 0.1704, 0.2052, 0.3534], ["C", "2i", 0.1739, 0.4009, 0.7273], ["C", "2i", 0.1995, 0.7171, 0.2146], ["C", "2i", 0.2123, 0.2006, 0.4311], ["C", "2i", 0.2207, 0.4521, 0.8054], ["C", "2i", 0.2705, 0.2072, 0.2074], ["C", "2i", 0.291, 0.3686, 0.5855], ["C", "2i", 0.2993, 0.9482, 0.7749], ["C", "2i", 0.3357, 0.427, 0.6595], ["C", "2i", 0.3367, 0.1691, 0.2847], ["C", "2i", 0.3646, 0.9109, 0.8518], ["C", "2i", 0.4196, 0.167, 0.1408], ["C", "2i", 0.4445, 0.9089, 0.707], ["H", "2i", 0.0174, 0.2349, 0.3417], ["H", "2i", 0.0971, 0.453, 0.9219], ["H", "2i", 0.1239, 0.2604, 0.2005], ["H", "2i", 0.1525, 0.0016, 0.7687], ["H", "2i", 0.23, 0.7891, 0.3685], ["H", "2i", 0.254, 0.6931, 0.0942], ["H", "2i", 0.2646, 0.9379, 0.898], ["H", "2i", 0.3427, 0.7735, 0.2208], ["H", "2i", 0.3618, 0.5103, 0.813], ["H", "2i", 0.3645, 0.1798, 0.4458], ["H", "2i", 0.3961, 0.9346, 0.655], ["H", "2i", 0.4042, 0.3827, 0.5412], ["H", "2i", 0.4774, 0.486, 0.6655], ["O", "2i", 0.1809, 0.7994, 0.5195], ["Br", "2i", 0.3233, 0.219, 0.0368]]}}, "measured": ["Measured at 100 K: a = 5.821 Å, b = 7.355 Å, c = 16.702 Å, α = 88.20°, β = 84.95° and γ = 89.45° (Acta Crystallographica E, 2007; COD 2212258). The relaxed volume is 3.6% smaller. In the measured cell, the relaxed fractional coordinates put every atom but H within 0.07 Å of its measured place, and every H within 0.20 Å. A measured place of H is often rough, above all where it was found with X-rays, which hardly see H and put it too near the atom that it is bonded to."], "notes_on_the_results": {"notes": ["DFT reaches this structure both by itself and after a learned potential has taken the relaxation's first steps. No distortion of lower symmetry was looked for, except any that an order of spins or orbitals brings, so the crystal may be unstable against one.", "The strongest bonds, judged by their lengths, form separate C₁₉H₁₃OBr groups, and the shortest contact between those is H–H at 2.16 Å. Between atoms other than H it is C–O at 3.17 Å.", "No moments survive from a start with parallel spins.", "The band gap is indirect, from a point near k = (0.4, 0, −0.17) to the zone-boundary point k = (0.5, 0.5, 0). The least direct gap lies at a point near k = (0.4, 0.25, 0.17). Here k is in the reciprocal axes of the conventional cell."]}, "run_times": {"relaxation_and_ground_state": ["The learned potential PET-MAD, first guess at the structure, which DFT may not use (68 atoms): 40 s on 4 vCPUs (Intel Xeon).", "r²SCAN+rVV10 single point, 2 runs (68 atoms, spin-polarised): 10 s (18 k-points) and 14 s (12 k-points) on 16 vCPUs (AMD EPYC).", "r²SCAN+rVV10 relaxation, 5 runs (68 atoms): from 9 s (16 k-points, 2 steps) to 42 s (64 k-points, 2 steps) on 16 vCPUs, summing to 2.3 min.", "r²SCAN+rVV10 single point with band energies, 2 runs (68 atoms, 16 k-points): 15 s (bands at 59 k-points) and 18 s (bands at 61 k-points) on 16 vCPUs (AMD EPYC).", "Together these used 54 vCPU-minutes."]}}